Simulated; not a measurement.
{"formula": "VTe3", "space_group": "P2_1/m", "property": "magnetic moments under pressure", "method": {"name": "r²SCAN+rVV10, from cells of slightly less and more volume with the shape and atoms relaxed, at 0 K", "program": "dft", "known_error": "In our tests of r²SCAN on three strongly magnetic metals, the net moment's fall with pressure was within 12% of the measured one in two of them, but three times too small in YFe₂, and in 29 crystals whose d ln m/d ln V was 1 or more, another meta-GGA found no magnetic order in half, and typically differed by a factor of two in the rest."}, "notes": ["Its molecules, chains or layers are only weakly bound to one another, so the modulus, and any slope per GPa, is rough.", "The values leave out spin–orbit coupling.", "The remaining notes are on the crystal's structure and ground state.", "A non-collinear magnetic order, of which none was calculated, may be lower.", "r²SCAN+rVV10 can give a metal moments that are too large, or that the real one lacks, and can choose the wrong order."], "caution": "The crystal's structure or ground state is in some doubt; see the notes after the results.", "structure": {"cell": {"a": 6.096, "b": 3.679, "c": 10.143, "beta": 101.05}, "sites": [["V", "2e", 0.2575, 0.25, 0.3341], ["Te", "2e", 0.051, 0.25, 0.7972], ["Te", "2e", 0.6297, 0.25, 0.8517], ["Te", "2e", 0.707, 0.25, 0.4577]], "relaxed_in": "r²SCAN+rVV10", "starting_structure": "a calculated one from the Alexandria database"}, "values": {"log_moment_slope_with_log_volume": 0.48, "hydrostatic_bulk_modulus_GPa": 20.0}, "ground_state": {"method": "r²SCAN+rVV10", "program": "dft", "energy_above_hull_meV_per_atom": 135, "magnetic_order": "antiferromagnetic"}, "notes_on_the_results": {"notes": ["With 2% less and more volume (steps of 0.02 in ln V), and the shape and atoms relaxed, in the same magnetic order, the pressure changes by +0.43 and −0.38 GPa, which is a bulk modulus of 20.0 GPa. Each 1% of volume changes a by 0.42%, b by 0.18% and c by 0.37%, and the angles too.", "The integral of the spin density's size, which is 0.60 μB per atom, changes by −1.04% when squeezed and by +0.86% when stretched, so d ln m/d ln V is 0.48.", "The remaining notes are on the crystal's structure and ground state.", "Started from a learned potential's guess instead, DFT relaxes the crystal into another form, with space group P-1 and 28.48 Å³ per atom, which is 17 meV per atom lower.", "Another structure of this formula, one built by analogy with a form of CrTe₃, in space group P2_1/c, lies 78 meV per atom below the crystal.", "In its magnetic order, a distortion shifts atoms by up to 0.01 Å, which is averaged out in the structure that is given."]}, "run_times": {"this_property": ["r²SCAN+rVV10 relaxation in a fixed cell, 11 runs (16 atoms, 224 k-points, spin-polarised): from 76 s (3 steps) to 5.6 min (5 steps) on 16 vCPUs, summing to 28 min."]}}